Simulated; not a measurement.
{"formula": "LaP2", "space_group": "P2_1/c", "property": "band gap under pressure", "method": {"name": "r²SCAN, from cells of slightly less and more volume with the shape and atoms relaxed, at 0 K", "program": "dft", "known_error": "In our tests of r²SCAN on nine mostly stiff crystals without moments, the gap's dE/d ln V was on average 1.0 eV from the measured one and its dE/dP 7 meV per GPa, though a soft crystal's error per GPa can be many times that."}, "caution": "Some of these results are doubtful; see the notes after them.", "structure": {"cell": {"a": 4.158, "b": 6.688, "c": 10.311, "beta": 105.61}, "sites": [["La", "4e", 0.0815, 0.1833, 0.3596], ["P", "4e", 0.312, 0.6206, 0.4542], ["P", "4e", 0.4689, 0.1661, 0.6623]], "relaxed_in": "r²SCAN", "starting_structure": "a calculated one from the Alexandria database"}, "values": {"gap_slope_with_pressure_meV_per_GPa": -27.2, "gap_slope_with_log_volume_eV": 2.0, "least_direct_gap_slope_with_log_volume_eV": 0.65, "hydrostatic_bulk_modulus_GPa": 73.5}, "ground_state": {"method": "r²SCAN", "program": "dft", "energy_above_hull_meV_per_atom": 11, "band_gap_eV": 0.13, "magnetic_order": "none"}, "notes_on_the_results": {"notes": ["With 1% less and more volume (steps of 0.01 in ln V), and the shape and atoms relaxed, the pressure changes by +0.75 and −0.72 GPa, which is a bulk modulus of 73.5 GPa. Each 1% of volume changes a by 0.34%, b by 0.38% and c by 0.29%, and the angles too.", "The r²SCAN gap changes by −20 meV when squeezed and by +20 meV when stretched, so dE/d ln V is 2.00 eV and dE/dP is −27.2 meV per GPa.", "The least direct gap changes by −7 meV when squeezed and by +6 meV when stretched, so its dE/d ln V is 0.65 eV and its dE/dP is −8.8 meV per GPa.", "A slope of under 1 eV in the volume is within the method's error, so even its sign is unsure.", "The remaining notes are on the crystal's structure and ground state.", "The crystal lies 11 meV per atom above another structure of this formula, a measured one (COD 1540873) in space group Cc.", "In r²SCAN, a gap as narrow as this crystal's is often half the real one, or less."]}, "run_times": {"this_property": ["r²SCAN relaxation in a fixed cell, 7 runs (12 atoms, 144 k-points): from 11 s (1 step) to 21 s (4 steps) on 16 vCPUs (AMD EPYC), summing to 1.9 min.", "r²SCAN single point with band energies, 3 runs (12 atoms, 84 k-points, bands at 157 k-points): 13 to 15 s each on 16 vCPUs (AMD EPYC), summing to 42 s.", "Together these used 41 vCPU-minutes."]}}